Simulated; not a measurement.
{"formula": "La2Zn2Ga", "space_group": "C2/m", "property": "optical response and colour of a metal", "method": {"name": "r²SCAN", "program": "dft", "known_error": "In our tests on 21 metals, its reflectance near 633 nm missed the measured one by 4 percentage points in the median, but by 19 to 28 in copper, TiN and AuAl₂, and in an earlier test by 38 in VN."}, "notes": ["The spectrum is that of independent particles, without local fields or spin–orbit coupling. The free electrons' damping isn't calculated, but taken as 0.1 eV. The transitions between bands are smeared by 0.1 eV, and their lifetimes, which would smooth peaks and dips, are left out.", "A reflectance is a flat surface's at normal incidence, and the colour is that of its mirror reflection in daylight. They and ε are means over polarisations. The film is free-standing and has that mean ε, and the sunlight is AM1.5G. The sphere is far smaller than the wavelength, and a value for a range is a mean over photon energy.", "r²SCAN misplaces the f levels of La, so the transitions from or to them are unreliable.", "The lowest plasmon is taken as the first energy at which ε₁ rises through zero with an ε₂ under 2, or under 5 if that zero is sharp. The strongest peak of energy loss can lie far higher. Over 8 eV ε₁ often grazes zero, so the plasmon can be many eV wide, and another zero could have counted. Its energy hasn't been tested against measurement."], "structure": {"cell": {"a": 10.788, "b": 4.624, "c": 11.176, "beta": 118.61}, "sites": [["La", "4i", 0.0264, 0, 0.3408], ["La", "4i", 0.2026, 0, 0.1106], ["Zn", "4i", 0.3595, 0, 0.4453], ["Zn", "4i", 0.4965, 0, 0.1127], ["Ga", "4i", 0.2737, 0, 0.6561]], "relaxed_in": "r²SCAN", "starting_structure": "a calculated one from the Alexandria database"}, "values": {"unscreened_plasma_energy_of_free_electrons_eV": 2.23, "least_unscreened_plasma_energy_over_polarisations_eV": 2.07, "polarisation_of_plasmon_and_onset": "in the direction in which the crystal conducts best", "lowest_plasmon_eV": 12.3, "interband_onset_eV": null, "reflectance_percent": {"450 nm": 57, "550 nm": 59, "633 nm": 58, "650 nm": 58}, "permittivity_at_633_nm": {"ε1": -2.3, "ε2": 23}, "interband_ε2": {"0.5 eV": 69, "0.75 eV": 55, "1 eV": 36, "1.25 eV": 29, "1.5 eV": 26, "2 eV": 23, "3 eV": 11, "5 eV": 7.3}, "plasmonic_quality_−ε1/ε2_at_633_nm": 0.1, "colour_CIELAB": {"L*": 81, "a*": -1, "b*": 1, "C*": 2}, "sunlight_absorbed_by_an_opaque_piece_percent": 41, "daylight_through_a_10_nm_film_percent": 21, "width_of_hyperbolic_range_eV": 0.0, "absorption_of_a_small_sphere_in_water_um2_per_um3": {"400 to 700 nm": 17, "700 to 1350 nm": 5.0}, "mean_interband_ε2_from_800_to_2500_nm": 41}, "ground_state": {"method": "r²SCAN", "program": "dft", "energy_above_hull_meV_per_atom": 34, "magnetic_order": "none"}, "notes_on_the_results": {"notes": ["The free electrons' plasma energy is 2.23 eV (2.5 at 11° from a, 2.2 along b and 2.1 at 17° from c). The plasmon is given for light polarised in the direction in which the crystal conducts best. That polarisation's ε₁ first rises through zero at 0.24 eV, but with an ε₂ of 143 that is too damped to count as a plasmon. The lowest zero that is sharp, or has little loss, is the plasmon at 12.30 eV.", "For light polarised in the direction in which the crystal conducts best, the ε₂ of the transitions between bands is already over 1 at 0.3 eV, the lowest energy that is looked at, so no onset is given. A clear window, in which it stays under 1 just above the plasmon, is looked for only where the plasmon lies under 5 eV.", "At 633 nm, depending on the polarisation, the reflectance runs from 56 to 59%, a contrast of 3 points.", "The absorption of a small sphere of it in water has no strong, clear peak between 0.5 and 5 eV, but rises to 74 μm² per μm³ by 5 eV. The sphere's plasmon needs ε₁ near −3.5 and a small ε₂.", "From 0.59 eV to 1.36 eV, ε₁ is negative for one polarisation and positive for another, and that is the widest of several such stretches. But to count as hyperbolic it has to be larger in size than ε₂ in both, and no such range is 0.05 eV wide. Within that stretch it comes nearest at 0.72 eV, where ε is −12 + 66i along a and 9.2 + 52i along b."]}, "run_times": {"this_property": ["r²SCAN single point with independent-particle optics (10 atoms, 288 k-points, 144-point k-mesh for the optics, 177 bands, k·p interpolation between the k-points): 40 s on 16 vCPUs (AMD EPYC)."]}}